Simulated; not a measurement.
{"formula": "Ta3VMoSe10", "space_group": "R3m", "property": "magnetocrystalline anisotropy and orbital moments", "method": {"name": "r²SCAN with spin–orbit coupling, in the projected form, by second variation, summed by tetrahedra, without the spins' canting", "program": "dft", "known_error": "On 20 ferromagnetic metals in our tests, given their measured structures and orders, it had the measured easy direction for 16 and the anisotropy constant within a factor of two for 10, but another order can reverse its sign. r²SCAN has no unique form for spins that can tilt. On 60 random magnets with small cells, in the DFT code but with smearing, older PAW data and coarser k-meshes, the spin–orbit part in its multicollinear form, which we trust less, differed from the projected form's by a median of 21%, and had the other sign for 6."}, "notes": ["These values belong to the calculated collinear order, which may well not be the real one, and another order would have others.", "With so heavy an element, second variation can be a third off a self-consistent result.", "The anisotropy is for 0 K, and includes the dipolar energy. We haven't tested the orbital moments against measurements.", "An element's sites are numbered as they come in the structure.", "The remaining notes are on the crystal's structure and ground state.", "Without a U, r²SCAN+rVV10 can turn an insulating sulfide or selenide with moments into a metal, as r²SCAN did GaV₄S₈ in our tests, though most such metals had no gap in HSE06 either.", "r²SCAN+rVV10 can give a metal moments that are too large, or that the real one lacks, and can choose the wrong order."], "caution": "The crystal's structure or ground state is in some doubt; see the notes after the results.", "structure": {"cell": {"a": 3.407, "c": 96.661}, "sites": [["Ta", "3a", 0, 0, 0], ["Ta", "3a", 0, 0, 0.1984], ["Ta", "3a", 0, 0, 0.5992], ["V", "3a", 0, 0, 0.3995], ["Mo", "3a", 0, 0, 0.7985], ["Se", "3a", 0, 0, 0.05], ["Se", "3a", 0, 0, 0.0823], ["Se", "3a", 0, 0, 0.2485], ["Se", "3a", 0, 0, 0.2832], ["Se", "3a", 0, 0, 0.4484], ["Se", "3a", 0, 0, 0.482], ["Se", "3a", 0, 0, 0.6493], ["Se", "3a", 0, 0, 0.684], ["Se", "3a", 0, 0, 0.8477], ["Se", "3a", 0, 0, 0.8824]], "relaxed_in": "r²SCAN+rVV10", "starting_structure": "a calculated one, made by putting other elements into a structure from the Materials Project or the Crystallography Open Database and relaxing it with the learned potential PET-OMat"}, "values": {"anisotropy_constant_MJ_per_m3": -8.34, "anisotropy_energy_meV_per_magnetic_atom": -4.2, "easy_plane_at_right_angles_to": "c", "direction_is_clear_of_the_k_point_error": true, "spin_magnetisation_T": 0.12, "orbital_moments_μB": {"spins along c": {"Ta1": -0.035, "Ta2": -0.032, "Ta3": -0.038, "V": -0.011, "Se1": 0.004, "Se2": 0.004, "Se3": 0.002, "Se4": 0.001, "Se7": 0.002, "Se8": 0.001, "Se9": 0.002, "Se10": 0.002}, "spins along b": {"Ta1": -0.01, "Ta2": -0.01, "Ta3": -0.011, "V": 0.001, "Se1": 0.006, "Se2": 0.006, "Se3": 0.004, "Se4": 0.004, "Se7": 0.004, "Se8": 0.004, "Se9": 0.004, "Se10": 0.004}}}, "ground_state": {"method": "r²SCAN+rVV10", "program": "dft", "energy_above_hull_meV_per_atom": 26, "magnetic_order": "ferromagnetic", "kind_of_order_is_decided_in_this_method": false}, "notes_on_the_results": {"notes": ["Spin–orbit coupling is added to the collinear state by second variation. In r²SCAN the spin moments within atomic spheres are Ta1 0.37, Ta2 0.37, Ta3 0.38, V 1.11, Se1 −0.11, Se2 −0.11 μB. The magnetic atoms are taken to be those of Ta1, Ta2, Ta3 and V.", "The spins lie in the plane at right angles to c. Along c they cost 4.22 meV per magnetic atom more, so K = −8.34 MJ/m³, to within about 0.19 from the k-points and how they are summed. The order has less symmetry than the crystal, and these directions are for one of its domains.", "In meV per magnetic atom, the energy along b less that along c is made of −4.02 from spin–orbit coupling in second variation with smearing, −0.19 from removing the smearing and −0.01 from the dipolar fields between the atoms (without a sample's shape). Half the change in each element's spin–orbit energy is Ta −3.20, V −0.03, Mo +0.00, Se −0.54. That splits what two elements cause together equally between them, and would add up to the first part if second order were exact.", "Orbital moments are means over a site's atoms, projected on orthogonalised (Löwdin) atomic orbitals, in second variation, and positive where parallel to the atom's spin.", "The anisotropy field 2|K|/M would be 178.6 T, but no field, magnetic hardness or energy product is given as a value where μ₀M is under 0.2 T.", "The dipolar part is summed over the spin density of the run without spin–orbit coupling. It leaves out each atom's field on itself, taking an atom to be all the points that lie nearest to it.", "In its projected form, r²SCAN sees the spin density only along the direction that is being tested, so a tilt of the spins away from that direction has no exchange field. Symmetry lets the spins cant when they lie along some of these directions. The projected form leaves out the energy of that canting, which can exceed the whole anisotropy, and reverse its sign.", "The finest k-mesh has 3,888 points. The directions' energies are summed on it by tetrahedra, which have no smearing but converge more slowly with the k-mesh. The density, the spin and orbital moments and the elements' shares have a Gaussian smearing of 0.1 eV. The PAW data and the cutoff, of 495 eV, are the defaults of the DFT code.", "The remaining notes are on the crystal's structure and ground state.", "The crystal's relaxation moved far from the starting structure.", "The magnetic order is undecided, since the lowest states are too close to rank with confidence.", "Spin–orbit coupling takes the ground state's density of states at the Fermi level from 0.32 to 0.48 per eV per atom."]}, "run_times": {"this_property": ["r²SCAN single point (15 atoms, 144 k-points, spin-polarised): 70 s on 16 vCPUs (Intel Xeon).", "NumPy and SciPy, dipolar sum over the spin density: 6 s on 16 vCPUs (Intel Xeon).", "r²SCAN single point with force-theorem magnetic anisotropy, continued from the converged state, 2 runs (15 atoms, 144 k-points, spin-polarised): 8.4 min (1,152-point k-mesh for the non-self-consistent bands) and 20 min (3,888-point k-mesh for the non-self-consistent bands) on 16 vCPUs (Intel Xeon).", "Together these used 7.9 vCPU-hours."]}}